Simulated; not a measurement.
{"formula": "FeRuRhGe", "space_group": "F-43m", "property": "plasma frequency and Fermi velocity", "method": {"name": "r²SCAN", "program": "The DFT code and BoltzTraP2 26.3.1", "known_error": "In our tests on 28 metals, its plasma frequencies missed the measured ones by 13% in the median and were mostly too high, most of all in the magnets Fe and FeSn, at 1.7 and 2.6 times the measured."}, "notes": ["BoltzTraP2 interpolated the bands from 145 irreducible k-points. The sums over the Fermi surface are at 300 K, without spin–orbit coupling. The plasma frequency is Drude's, unscreened. All electrons are taken to have one mean free path λ, which isn't calculated. Correlations that make electrons heavier are left out.", "These are the figures of the magnetic order that is given, and can change much with that order.", "The remaining notes are on the crystal's structure and ground state.", "r²SCAN puts the magnetic metals Cr, Fe and Co too low in energy beside many of their compounds, so one that has been made can seem unstable, most of all where that element is among its competing phases.", "r²SCAN can give a metal moments that are too large, or that the real one lacks, and can choose the wrong order."], "caution": "The crystal's structure or ground state is in some doubt; see the notes after the results.", "values": {"plasma_frequency_eV": 4.14, "rms_fermi_velocity_1e5_m_per_s": 4.2, "resistivity_times_mean_free_path_1e-16_ohm_m2": 17.4, "spin_polarisation_of_current_percent": 81}, "structure": {"cell": {"a": 5.983}, "sites": [["Fe", "4a", 0, 0, 0], ["Ru", "4c", 0.25, 0.25, 0.25], ["Rh", "4d", 0.75, 0.75, 0.75], ["Ge", "4b", 0.5, 0.5, 0.5]], "relaxed_in": "r²SCAN", "starting_structure": "a calculated one from the Alexandria database"}, "ground_state": {"method": "r²SCAN", "program": "dft", "energy_above_hull_meV_per_atom": 2, "magnetic_order": "ferromagnetic"}, "notes_on_the_results": {"notes": ["The mean plasma frequency is 3.94 eV for the majority spin and 1.29 eV for the minority spin, which add in squares. In these sums the two spins have 0.14 and 0.35 states per eV and atom, with root-mean-square velocities of 7.40 and 1.55 × 10⁵ m/s. With one relaxation time, the current's spin polarisation is 81%, in favour of the majority spin.", "The remaining notes are on the crystal's structure and ground state.", "The ground state leaves out spin–orbit coupling, which is strong on Ru, and can change or remove the moments, and with them the order and any gap."]}, "run_times": {"this_property": ["r²SCAN single point with band energies, 3 runs (4 atoms, 16×16×16 k-mesh, spin-polarised): from 24 s (bands at 56 k-points) to 29 s (bands at 320 k-points) on 4 vCPUs (AMD EPYC), summing to 77 s.", "BoltzTraP2, band interpolation and Boltzmann transport, 2 runs (4 atoms, 9 bands): 14 s (56 irreducible k-points) and 16 s (145 irreducible k-points) on 4 vCPUs (AMD EPYC).", "Together these used 7.1 vCPU-minutes."]}}